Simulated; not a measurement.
{"formula": "Ba2AuP", "space_group": "Fm-3m", "property": "electronic permittivity and Born charges", "method": {"name": "HSE06 perturbation theory, with the ions held, on the structure from r²SCAN+rVV10", "program": "dft", "known_error": "In our tests of HSE06 on 19 crystals without moments, the electronic permittivity was typically 2% from the measured one, and at worst 35% too low."}, "notes": ["The indices and the reflectance, at normal incidence, hold well below the gap and above the vibrations, and the polarisability is by Clausius and Mossotti's relation.", "The structure's stability wasn't tested in HSE06.", "The values leave out spin–orbit coupling."], "caution": "Some of these results are doubtful; see the notes after them.", "structure": {"cell": {"a": 7.822}, "sites": [["Ba", "8c", 0.25, 0.25, 0.25], ["Au", "4a", 0, 0, 0], ["P", "4b", 0.5, 0.5, 0.5]], "relaxed_in": "r²SCAN+rVV10", "starting_structure": "a calculated one from the Alexandria database"}, "values": {"electronic_permittivity": 14.2, "refractive_index": 3.76, "principal_refractive_indices": [3.765, 3.765, 3.765], "birefringence": 0.0, "reflectance_below_the_gap": 0.337, "electronic_polarisability_Å3_per_formula_unit": 23.3, "electronic_permittivity_tensor": [[14.2, 0, 0], [0, 14.2, 0], [0, 0, 14.2]], "born_charges_e": [{"site": "Ba", "mean": 2.74}, {"site": "Au", "mean": -0.7}, {"site": "P", "mean": -4.79}]}, "ground_state": {"method": "r²SCAN+rVV10", "program": "dft", "energy_above_hull_meV_per_atom": 33, "magnetic_order": "none"}, "notes_on_the_results": {"notes": ["Where the gap without exact exchange is narrow or closed, as it is here, HSE06's electronic permittivity can be far off.", "The remaining notes are on the crystal's structure and ground state.", "An estimate puts this formula's other structure higher. It rests on a stored DFT result in the DFT code's r²SCAN, shifted by a fit to the scale of the DFT code's r²SCAN+rVV10. Only the shift depends on a structure that a learned potential relaxed.", "At its size, the gap in r²SCAN+rVV10 is typically 20 to 40% too narrow, by our tests, and can be under half the real one."]}, "run_times": {"this_property": ["HSE06 single point (4 atoms, 4×4×4 k-mesh): 5 s on 16 vCPUs (AMD EPYC).", "HSE06 DFPT permittivity and Born charges with their ground state (4 atoms, 4×4×4 k-mesh, 10×10×10 k-mesh for the field's response in a reduced basis, 14×14×14 k-mesh for the sum of the electric susceptibility, 3×3×3 k-mesh for the exact exchange in that response): 1.7 min on 16 vCPUs (AMD EPYC).", "Together these used 29 vCPU-minutes."]}}